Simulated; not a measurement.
{"formula": "Bi2Mo3O12", "space_group": "P2_1/c", "property": "relaxed structure and ground state", "method": {"name": "vdW-DF2", "program": "VASP 6.6.1", "in_general": "The crystal is relaxed with density functional theory in VASP, a plane-wave PAW code, using vdW-DF2, a nonlocal van der Waals functional, with spin. DFT starts from a learned potential's guess (PET-MAD or PET-OMat) where that lies near the starting structure, and from the starting structure too where the guess goes far. A few collinear magnetic orders are tried wherever a moment survives, and the relaxation keeps the starting symmetry unless such an order lowers it. All this is at 0 K, for perfectly ordered crystals, without zero-point energy, spin–orbit coupling or a Hubbard U. VASP gives the energies, forces and stresses, and our own optimiser moves the atoms and the cell, with the stress corrected for the finite cutoff.", "caveats": ["Spin–orbit coupling, which is left out, may narrow this gap. In our tests on 266 insulators with bismuth, pooled over methods from PBE and r²SCAN to hybrids and G₀W₀, it took 0.45 eV off the gap in the median, and up to 1.7."]}, "structure": {"cell": {"a": 7.695, "b": 12.201, "c": 12.081, "beta": 108.67}, "sites": [["Bi", "4e", 0.0994, 0.1352, 0.4269], ["Bi", "4e", 0.261, 0.6256, 0.737], ["Mo", "4e", 0.0711, 0.6351, 0.4091], ["Mo", "4e", 0.2411, 0.1084, 0.7645], ["Mo", "4e", 0.4127, 0.6252, 0.0845], ["O", "4e", 0.0729, 0.1938, 0.8075], ["O", "4e", 0.0568, 0.0588, 0.2246], ["O", "4e", 0.1003, 0.2223, 0.0652], ["O", "4e", 0.1713, 0.5628, 0.5476], ["O", "4e", 0.123, 0.0462, 0.6211], ["O", "4e", 0.2341, 0.7043, 0.1253], ["O", "4e", 0.2353, 0.726, 0.3833], ["O", "4e", 0.292, 0.543, 0.9594], ["O", "4e", 0.312, 0.005, 0.868], ["O", "4e", 0.406, 0.1926, 0.4549], ["O", "4e", 0.4795, 0.0358, 0.2983], ["O", "4e", 0.4412, 0.1842, 0.7584]], "relaxed_in": "vdW-DF2", "starting_structure": "a calculated one from the Materials Project", "before_relaxation": {"space_group": "P2_1/c", "cell": {"a": 7.695, "b": 11.408, "c": 11.848, "beta": 114.31}, "sites": [["Bi", "4e", 0.093, 0.1293, 0.4224], ["Bi", "4e", 0.2611, 0.6328, 0.7582], ["Mo", "4e", 0.0477, 0.6154, 0.4189], ["Mo", "4e", 0.2594, 0.1318, 0.7952], ["Mo", "4e", 0.4239, 0.6484, 0.1069], ["O", "4e", 0.0471, 0.2075, 0.8012], ["O", "4e", 0.059, 0.0517, 0.2384], ["O", "4e", 0.1244, 0.2119, 0.0769], ["O", "4e", 0.1421, 0.5485, 0.5752], ["O", "4e", 0.1526, 0.0575, 0.6535], ["O", "4e", 0.22, 0.6961, 0.1464], ["O", "4e", 0.2328, 0.7074, 0.4279], ["O", "4e", 0.297, 0.5578, 0.9777], ["O", "4e", 0.3105, 0.0272, 0.9056], ["O", "4e", 0.3785, 0.2068, 0.4307], ["O", "4e", 0.4579, 0.0479, 0.2802], ["O", "4e", 0.4831, 0.1889, 0.7897]]}}, "values": {"volume_Å3_per_atom": 15.8, "density_g_per_cm3": 5.55, "formation_energy_eV_per_atom": -2.088, "band_gap_eV": 2.75, "least_direct_gap_eV": 2.83, "magnetic_order": "none"}, "notes_on_the_results": {"notes": ["Relaxed Bi₂Mo₃O₁₂: space group P2_1/c, 68 atoms in the primitive cell, 15.80 Å³ per atom, 5.55 g/cm³", "Neighbours: Bi1 and Bi2 have 8 O at 2.30 to 2.81 Å. Mo1, Mo2 and Mo3 have 4 O at 1.74 to 1.87 Å [MoO₄ tetrahedron, angles 104 to 122°]. O1, O2, O5, O6 and O8 have 1 Mo at 1.80 to 1.87 Å and 2 Bi at 2.45 to 2.81 Å. O3, O4, O10, O11 and O12 have 1 Mo at 1.77 to 1.83 Å and 1 Bi at 2.30 to 2.54 Å (Mo–O–Bi 130 to 144°). O7 has 1 Mo at 1.78 Å and 1 Bi at 2.58 Å (Mo–O–Bi 140°). O9 has 1 Mo at 1.74 Å. The shortest Bi–Mo distance is 3.76 Å and Mo–Mo 3.88 Å.", "DFT ends in this structure both from the starting structure and from a learned potential's guess.", "Formation energy: −2.088 eV per atom, from rhombohedral Bi (space group R-3m), bcc Mo (space group Im-3m) and O₂ molecules.", "Magnetism: no moments survive from a start with parallel spins.", "Band gap (vdW-DF2): 2.75 eV, indirect, from a point near k = (0.22, 0, −0.32) to the zone-boundary point k = (0.5, 0, 0). The least direct gap is 2.83 eV, at a point near k = (0.33, 0, −0.17). Spin–orbit coupling, which is left out, may narrow this gap. In our tests on 266 insulators with bismuth, pooled over methods from PBE and r²SCAN to hybrids and G₀W₀, it took 0.45 eV off the gap in the median, and up to 1.7. Here k is in the reciprocal axes of the conventional cell."]}, "run_times": {"this_calculation": ["The learned potential PET-MAD, first guess at the structure, which DFT may not use (68 atoms): 33 s on 4 vCPUs (AMD EPYC).", "VASP, vdW-DF2 single point, 3 runs (68 atoms): from 14 min (6 k-points, spin-polarised, light settings) to 27 min (20 k-points) on 32 vCPUs (AMD EPYC), summing to 54 min.", "The learned potential PET-OMat, finite-difference Hessian to precondition DFT's relaxation, 3 runs (68 atoms): 24 to 31 s each on 4 vCPUs (AMD EPYC), summing to 80 s.", "VASP, vdW-DF2 relaxation, 3 runs (68 atoms): from 60 min (4 k-points, 4 steps) to 1.8 h (4 k-points, 18 steps) on 32 vCPUs, summing to 4.5 h.", "VASP, vdW-DF2 single point with band energies (68 atoms, 12 k-points, bands at 49 k-points): 76 min on 32 vCPUs (AMD EPYC).", "Together these used 214 vCPU-hours."]}}